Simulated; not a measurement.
{"formula": "Rb2SrP2O6", "space_group": "C2/m", "property": "band gap", "method": {"name": "HSE06, without phonons or spin–orbit coupling, but for the values that name the coupling", "program": "dft"}, "notes": ["HSE06's band edges were sought on its k-mesh, at points where the ground state's bands lie at or near their edges, and where its own levels pointed to a narrower gap. So a place that symmetry doesn't fix is usually taken from those bands, and is only rough.", "Coordinates of k are in the reciprocal axes of the conventional cell."], "structure": {"cell": {"a": 10.479, "b": 5.996, "c": 6.954, "beta": 122.39}, "sites": [["Rb", "4i", 0.2191, 0, 0.6938], ["Sr", "2a", 0, 0, 0], ["P", "4i", 0.4517, 0, 0.3162], ["O", "4i", 0.2795, 0, 0.1999], ["O", "8j", 0.0097, 0.2875, 0.2643]], "relaxed_in": "r²SCAN", "starting_structure": "a calculated one from the Alexandria database"}, "values": {"band_gap_eV": 6.19, "gap_type": "indirect", "valence_top_at": "zone-boundary point k = (0, 0, 0.5)", "conduction_bottom_at": "Γ", "least_direct_gap_eV": 6.79, "least_direct_gap_at": "near k = (0.09, 0, −0.18)", "band_gap_with_spin_orbit_eV": 6.19}, "ground_state": {"method": "r²SCAN", "program": "dft", "energy_above_hull_meV_per_atom": 3, "band_gap_eV": 5.36, "magnetic_order": "none"}, "notes_on_the_results": {"notes": ["Spin–orbit coupling doesn't change the gap in r²SCAN on this structure, and so is taken not to change HSE06's."], "on_the_method": {"known_error": "In our tests on 19 crystals other than halides to which it gave over 6 eV, HSE06 missed the measured gap, mostly an edge of absorption, by 0.65 eV on average, and was usually too narrow."}}, "run_times": {"this_property": ["HSE06 single point with band energies (11 atoms, 36 k-points, bands at 4 k-points): 17 s on 16 vCPUs (Intel Xeon).", "r²SCAN+SOC single point with band energies (11 atoms, 60 k-points, with a search for the band edges over many further k-points): 11 s on 16 vCPUs (Intel Xeon).", "Together these used 7.5 vCPU-minutes.", "Of these, the runs added for a study of the band edges with spin–orbit coupling (methods run: r²SCAN+SOC) used 2.9 vCPU-minutes.", "A calculation may also rest on runs that weren't added for it."]}}